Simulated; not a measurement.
{"formula": "Ag5InSn", "space_group": "P4/mmm", "property": "relaxed structure and formation energy", "method": {"name": "r²SCAN", "program": "dft", "known_error": "On alloys and other crystals with few anions or none in our tests, it missed measured formation enthalpies by 0.05 eV per atom and volumes by 1.5% on average. Its competing phases and elements may have used any of our builds. Put on one zero, their energies agreed within 0.13 meV per atom in nine of ten, but about one magnetic run in fifty ended in another state."}, "notes": ["A learned potential took the relaxation's first steps, and DFT finished it. No distortion of lower symmetry was looked for, except any that an order of spins or orbitals brings, so the crystal may be unstable against one.", "The values with spin–orbit coupling rest on a further run, with no atom moved. All the others leave it out.", "The hull is built from a list of measured and predicted phases of these elements, in the same method. Most of those were relaxed by a learned potential and then loosely by DFT, which in a few left the potential's cell as it was.", "In our tests the cohesive energies of 22 transition metals missed by 0.4 eV per atom on average, and a compound carries its elements' errors in proportion.", "The states at the Fermi level are averaged over about 0.1 eV.", "A label such as Ag1 counts that element's sites, in the structure's order.", "The formation energy is relative to fcc Ag, tetragonal In and grey Sn.", "r²SCAN puts grey tin, the reference for Sn, about 0.1 eV per atom too far below white tin, the metal (against the real difference in Mehl et al., arXiv:2010.07168). So a metal's formation energy can be about 0.1 eV too high for each Sn atom, as our fit to measured intermetallics also finds, with a wide scatter. That changes its energy above the hull only where elemental Sn is a competing phase."], "values": {"formation_energy_eV_per_atom": 0.062, "energy_above_hull_meV_per_atom": 97, "cohesive_energy_eV_per_atom": 2.8, "band_gap_eV": 0.0, "states_at_fermi_level_per_eV_per_atom": 0.34, "unenhanced_sommerfeld_coefficient_mJ_per_K2_per_mol_of_atoms": 0.79, "density_g_per_cm3": 9.06, "volume_Å3_per_atom": 20.23, "magnetic_order": "none", "formation_energy_with_spin_orbit_eV_per_atom": 0.063, "band_gap_with_spin_orbit_eV": 0.0, "states_at_fermi_level_with_spin_orbit_per_eV_per_atom": 0.34, "dimensions_of_bonding": 3, "is_polar": false, "nearest_neighbours_Å": {"Ag–Sn": 2.82, "Ag–Ag": 2.92, "Ag–In": 2.92}, "neighbours": {"Ag1": "8 Ag at 2.92 Å and 4 In at 3.07 Å [cuboctahedron]", "Ag2": "2 Sn at 2.82 Å, 7 Ag (2 at 2.92, 4 at 3.07 and 1 at 3.60 Å) and 2 In at 2.92 Å", "In": "12 Ag (8 at 2.92 and 4 at 3.07 Å) [cuboctahedron]", "Sn": "8 Ag at 2.82 Å [cube]"}, "lowest_mixture_of_other_formulas": [{"formula": "Ag5In", "space_group": "C2/m", "share_of_atoms": 0.857, "formation_energy_eV_per_atom": -0.04, "structure_is_from": "Alexandria"}, {"formula": "Sn", "share_of_atoms": 0.143}], "energy_above_that_mixture_meV_per_atom": 97}, "structure": {"cell": {"a": 4.34, "c": 7.516}, "sites": [["Ag", "1a", 0, 0, 0], ["Ag", "4i", 0, 0.5, 0.2604], ["In", "1c", 0.5, 0.5, 0], ["Sn", "1b", 0, 0, 0.5]], "relaxed_in": "r²SCAN", "before_relaxation": {"source": "a calculated one from the Alexandria database", "space_group": "P4/mmm", "cell": {"a": 4.258, "c": 8.056}, "sites": [["Ag", "1a", 0, 0, 0], ["Ag", "4i", 0, 0.5, 0.259], ["In", "1c", 0.5, 0.5, 0], ["Sn", "1b", 0, 0, 0.5]]}}, "notes_on_the_results": {"notes": ["Another structure of this formula, one from Alexandria in space group C2/c, lies 53 meV per atom below the crystal. That structure has a formation energy of 0.009 eV per atom and 19.3 Å³ per atom, and is listed with 14 atoms in its primitive cell. On its own mesh of k-points, that structure's gap is zero in r²SCAN.", "No lower state came from starting with parallel spins."]}, "run_times": {"relaxation_and_ground_state": ["The learned potential PET-MAD, first guess at the structure, which DFT may not use (7 atoms): 9 s on 4 vCPUs (AMD EPYC).", "r²SCAN single point, 5 runs (7 atoms): from 6 s (216 k-points, light settings) to 13 s (640 k-points) on 4 vCPUs (Intel Xeon), summing to 48 s.", "r²SCAN relaxation, 2 runs (7 atoms, 294 k-points): 11 s (2 steps) and 23 s (8 steps) on 4 vCPUs (Intel Xeon).", "r²SCAN single point with band energies (7 atoms, 300 k-points, bands at 160 k-points): 15 s on 4 vCPUs (Intel Xeon).", "r²SCAN single point with density of states (7 atoms, 128 k-points, 1,024-point k-mesh for the density of states): 12 s on 4 vCPUs (Intel Xeon).", "r²SCAN+SOC single point with density of states (7 atoms, 128 k-points, 1,024-point k-mesh for the density of states): 17 s on 16 vCPUs (Intel Xeon).", "Together these used 12 vCPU-minutes."]}}